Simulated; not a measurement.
{"formula": "CdSO4·H2O", "space_group": "P2_1/c", "property": "elastic stiffness", "method": {"name": "r²SCAN, from the stresses under strains of about 1% with the atoms relaxed, at 0 K", "program": "dft", "known_error": "In our tests of r²SCAN on semiconductors and insulators without moments, the bulk modulus was typically 6% from the measured one (167 crystals), and the shear modulus 4%, mostly too high (57)."}, "notes": ["The constants are the independent ones, in Voigt's notation, with x along a and y in the plane of a and b.", "The first three moduli are a polycrystal's, as Hill's means of Reuss's and Voigt's bounds, and they give the sound speeds and the Debye temperature. The hydrostatic bulk modulus is a single crystal's, in the limit of zero pressure. The minimum conductivity is Cahill's estimate of what vibrations alone would carry in the same solid fully disordered, at high temperature, and isn't the crystal's.", "An elastically stable crystal can still have unstable vibrations.", "The remaining notes are on the crystal's structure and ground state.", "The gap in r²SCAN is typically 20 to 30% too narrow, by our tests."], "structure": {"cell": {"a": 7.646, "b": 7.438, "c": 8.168, "beta": 122.5}, "sites": [["Cd", "4e", 0.2162, 0.2389, 0.4547], ["H", "4e", 0.2071, 0.5199, 0.6908], ["H", "4e", 0.4267, 0.0696, 0.3003], ["S", "4e", 0.2562, 0.6185, 0.2425], ["O", "4e", 0.1135, 0.7356, 0.6148], ["O", "4e", 0.1328, -0.0001, 0.7885], ["O", "4e", 0.2771, 0.098, 0.235], ["O", "4e", 0.3302, 0.5142, 0.1349], ["O", "4e", 0.4351, 0.6979, 0.4161]], "relaxed_in": "r²SCAN", "starting_structure": "a calculated one from the Materials Project"}, "values": {"bulk_modulus_GPa": 40.7, "shear_modulus_GPa": 20.5, "young_modulus_GPa": 52.7, "poisson_ratio": 0.28, "elastically_stable": true, "elastic_constants_GPa": {"C11": 101, "C12": 36.9, "C13": 30.6, "C22": 83.4, "C23": 26.0, "C33": 38.4, "C44": 18.2, "C55": 26.6, "C66": 26.2, "C15": 17.0, "C25": -5.8, "C35": -0.3, "C46": -5.8}, "density_g_per_cm3": 3.84, "hydrostatic_bulk_modulus_GPa": 35.9, "bulk_modulus_bounds_GPa": [35.9, 45.5], "shear_modulus_bounds_GPa": [18.2, 22.8], "universal_anisotropy_index": 1.5, "bulk_over_shear_modulus": 1.99, "young_moduli_along_x_y_z_GPa": [59.2, 58.6, 25.6], "linear_compressibilities_along_x_y_z_per_TPa": [1.67, 4.51, 21.7], "longitudinal_sound_speed_km_per_s": 4.21, "transverse_sound_speed_km_per_s": 2.31, "mean_sound_speed_km_per_s": 2.58, "debye_temperature_K": 346, "minimum_lattice_thermal_conductivity_W_per_m_K": 1.0}, "measured": ["Measured: density 3.786 g/cm³ (given as specific gravity).", "Measured: density 3.79 g/cm³ (monoclinic)."], "ground_state": {"method": "r²SCAN", "program": "dft", "energy_above_hull_meV_per_atom": 0, "magnetic_order": "none"}, "run_times": {"this_property": ["r²SCAN relaxation in a fixed cell for the elastic constants, 9 runs (36 atoms, 48 k-points): from 18 s (7 steps) to 68 s (6 steps) on 16 vCPUs, summing to 6.0 min."]}}